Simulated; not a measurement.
{"formula": "Bi2MgO6", "space_group": "P4_2/mnm", "property": "point defect", "of": {"defect": "Sn on Bi's site"}, "method": {"name": "r²SCAN supercell at one k-point, searched from several starting structures in PBEsol, corrected for its size, and set against HSE06's band edges", "program": "VASP 6.6.1, with our DFT code for the band edges and the permittivity, and pydefect 0.10.1 for the correction", "known_error": "Twenty-four acceptors' levels were 0.26 eV from measured ones on average, and mostly too deep, and localised holes were up to 0.8 eV too deep; formation energies were 0.5 eV off for Schottky and Frenkel pairs, nearly all in halides, and a like calculation of neutral oxygen vacancies was 0.8 eV off."}, "notes": ["Only the nearest neighbours are listed, so longer bonds may be left out.", "The values leave out spin–orbit coupling.", "The remaining notes are on the crystal's structure and ground state.", "The ground state's two gaps alone don't show whether spin–orbit coupling has inverted the bands."], "caution": "Some of these results are doubtful; see the notes after them.", "values": {"host_band_gap_eV": 1.04, "stable_charges": [0, -1], "further_charges_may_be_stable": true, "transition_levels": [{"charges": "0/-1", "above_valence_band_eV": 0.51, "below_conduction_band_eV": 0.52, "kind": "hole localised at the defect"}], "formation_energy_with_fermi_level_at_valence_band_top_eV": {"+1": 2.13, "0": 1.72, "-1": 2.23}, "formation_energy_with_fermi_level_in_mid_gap_eV": 1.71, "growth_for_these_energies": {"chemical_potentials_from_elements_at_0_K_eV": {"Sn": -5.68, "Bi": -3.3}, "in_equilibrium_with": ["the phases into which the crystal would decompose, in its place", "solid BiO₂ from the Materials Project", "solid Bi₂Mg₄O₉ from Alexandria", "solid Bi₂Sn₂O₇ from OQMD"]}, "unpaired_electrons": {"0": 1, "-1": 0}, "capture_of_a_carrier": {"charge_before": 0, "captures": "electron", "zero_phonon_line_eV": 0.52, "relaxation_energy_eV": 0.55, "mean_phonon_energy_meV": 52, "huang_rhys_factor": 10.5, "classical_barrier_to_nonradiative_capture_eV": 0.0, "emission_peak_if_radiative_eV": null, "emission_width_at_300_K_eV": null}}, "structure": {"cell": {"a": 4.843, "c": 9.762}, "sites": [["Bi", "4e", 0, 0, 0.333], ["Mg", "2a", 0, 0, 0], ["O", "4f", 0.3035, 0.3035, 0], ["O", "8j", 0.3075, 0.3075, 0.3344]], "relaxed_in": "r²SCAN", "starting_structure": "a calculated one from the Materials Project"}, "ground_state": {"method": "r²SCAN", "program": "our DFT code", "energy_above_hull_meV_per_atom": 14, "magnetic_order": "none"}, "notes_on_the_results": {"notes": ["Charges from +1 to −1 were calculated, in a supercell of 72 atoms whose images lie 9.7 Å apart. There, at one mean-value k-point, away from Γ, VASP relaxed seven defect structures with PBEsol, and then, with r²SCAN, the best at each charge that the defect held. A relaxation stops, often at its first step in the second functional, once it is predicted to gain under 4 meV more in the first or 8 meV in the second, and that gain is counted. One that runs out of steps may have up to 50 meV left. The size correction (after Kumagai and Oba) uses a static permittivity of 12.0 to 16.0 by axis, from our DFT code's perturbation theory with r²SCAN. That functional gives this crystal a direct gap of only 0.10 eV, so the permittivity is a rough one, from a coarse k-mesh that avoids the points of high symmetry.", "Aligned by the mean electrostatic potential, HSE06's valence-band top lies 0.90 eV below r²SCAN's, and its conduction-band bottom 0.11 eV above r²SCAN's, whose gap is 0.03 eV with the supercell's settings. Since its bands meet or nearly do, r²SCAN's edges needn't be the same states as HSE06's, so whatever rests on them is rough. Unless it is said below, a deep level stays put while those edges move, so its depth changes by that edge's shift.", "At the level (0/−1) the hole is localised on a single O (one with 1 Bi, 1 Mg and 1 Sn neighbours). Its energy is taken from the orbital that it empties, in the distorted cell with that orbital filled, since r²SCAN would spread it out, and moves with the valence-band top from r²SCAN to HSE06. It isn't known whether the defect can turn positive, since no starting structure put a second hole into the first one's distortion.", "At a charge of −1, it has 6 O at 2.07 Å, where Bi had 6 O at 2.11 Å. At a charge of 0 the defect has the localised hole. 69% of its orbital is on one O. The O's bond to Mg, of 2.05 Å, lengthens by 0.05 Å, its bond to Sn, of 2.07 Å, lengthens by 0.08 Å, and its bond to Bi, of 2.10 Å, lengthens by 0.11 Å.", "At a charge of +1 it or the atoms near it can rearrange, but the best such structure that was found misses being stable by 0.41 eV where it comes nearest: it has 6 O at 2.00 to 2.08 Å, where Bi had 6 O at 2.11 Å.", "By these energies the crystal can't form from O₂ at 1000 K and 1 bar (−1.10 eV for O), so, of the growths that its competing phases allow, the one that needs the least of that gas is taken, whether or not it is the best. These energies put the crystal 11 meV per atom above its competing phases of other formulas, which is within the functional's error, so it is taken as level with them, which narrows the chemical potentials' range or fixes them.", "At a charge of 0 the defect can capture an electron from the conduction-band bottom, which frees 0.52 eV. The atoms then move, by 1.8 amu^½ Å in mass-weighted distance, and give 0.55 eV to phonons, which is more than that, so it gives off no light. Of that relaxation, 0.20 eV is the correction for the cell's size, mostly for the ions' polarisation beyond it. The motion and its forces are only those within the cell. By the forces that set off that motion, the phonons' mean energy is 52 meV, and so the Huang–Rhys factor is 10. The two states' parabolas cross 0.00 eV up, which is the classical barrier to capture without light. Any error in HSE06's gap passes into these energies. Stiff modes rule the phonons' mean energy, so the Huang–Rhys factor is a lower bound. In our tests in GaN, this method's emission peaks were 0.15 to 0.9 eV too low.", "The remaining notes are on the crystal's structure and ground state.", "In r²SCAN, a gap as narrow as this crystal's is often half the real one, or less."]}, "run_times": {"this_property": ["Our DFT code, HSE06 single point (18 atoms, 64 k-points): 32 s on 16 vCPUs (AMD EPYC).", "Our DFT code, r²SCAN single point with band energies (18 atoms, 72 k-points, bands at 4 k-points): 19 s on 4 vCPUs (Intel Xeon).", "Our DFT code, r²SCAN DFPT permittivity and Born charges with their ground state (18 atoms, 75 k-points): 2.5 min on 16 vCPUs (AMD EPYC).", "Our DFT code, r²SCAN DFPT Γ-point phonons with their ground state (18 atoms, 75 k-points): 15 min on 16 vCPUs (AMD EPYC).", "pydefect, finite-size charge corrections, 12 runs: 2 to 4 s each on 4 vCPUs, summing to 37 s.", "Its runs, timed or not, include those on the perfect crystal, and any on an element, but not those behind its hull of competing phases."]}}